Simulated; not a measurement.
{"material": "amorphous Mg₀.₉Er₀.₁O₁.₀₅ on Si", "family": "amorphous insulators on silicon, germanium and other cubic channels", "design": {"channel": "Si", "host": "Mg", "guest": "Er", "share": 0.1, "nitrogen": 0}, "what": "band alignment of amorphous Mg₀.₉Er₀.₁O₁.₀₅ and Si(001), as the mean of 10 stacks", "method": "A stack is periodic, with two abrupt interfaces on Si(001), and has no native oxide, interlayer, hydrogen or fixed charge. The insulator has just enough extra anions to take the electrons of the faces' cut bonds. The insulator was melted and quenched between the faces by the learned potential PET-MAD, with every mass set to 25 u, under restraints that keep the channel whole, its back bonds free of anions, the anions apart and the film unpolarised. Then r²SCAN relaxed it for up to about eight steps at one k-point, with the channel's inner planes held, and lined up the two sides by the potentials at their atoms. The insulator's edges are medians over 6 cells of the glass alone, which PET-MAD quenched and r²SCAN relaxed. They are from PBE0 with 1/ε∞ of exact exchange, in one snapshot of PET-MAD's zero-point and 300 K vibrations. The channel's edges are HSE06's at r²SCAN's lattice, with the valence edge raised as spin–orbit coupling raises r²SCAN's. The code is our DFT code, but for the channel's lattice and spin–orbit shift and the glass's ε∞, which are VASP's. The optical permittivity is from r²SCAN in VASP.", "check_against_measurements": {"summary": "This method failed its check, against internal photoemission from one group on 12 channels and photoemission from seven groups on silicon. Between channels, a change in the insulator's conduction edge over the channel's valence edge was 0.68 eV off (root mean square), where 0.5 was allowed and predicting no change gives 0.70. A change of insulator was 0.69 eV off for electrons, against 0.64, and 0.87 for holes, against 0.92. Without silica, both were about twice as far off as predicting no change. Against internal photoemission, the conduction edges of insulators other than silica lay 0.5 eV too low on silicon, on average, and 0.5 eV too high on germanium. Barriers for holes were 0.7 eV too high on average, and Al₂O₃'s and HfO₂'s on silicon 0.9 to 2.3 eV too high. Nine of the alloy channels weren't compared, SiGe among them. The channel's gap, which the barrier for electrons subtracts, is unchecked, as are the density, the permittivity and the bonds.", "properties": {}}, "known_limit": "Where our DFT code holds a lanthanide's 4f shell in the core, it uses pslibrary's PAW files with an added f projector. That projector was set by agreement with VASP, so a repeat in VASP isn't wholly independent.", "caveats": ["The potential feels no long-range field, and it sets where the ions near the interface end up, and so the interface's dipole. Melting eight pairs again in r²SCAN moved their mean barriers by up to 0.7 eV, and the standard errors leave that out.", "A stack has a gap if r²SCAN gives it over 0.3 eV at its one k-point. The others are averaged in, and the mean is unsound if they are the majority.", "The learned potential treated Er as Y. DFT has Er with its 4f shell in the core, so the edges leave out any 4f levels.", "By our own rule, a cell is partly crystallised if its cations' strongest Bragg peak is over half a perfect crystal's. Glassy ones have 0.15 to 0.4 of it, and some lie between.", "The hybrid's gaps of these glasses can miss those of real films by about 2 eV either way. Silica's is 9.9 eV against a measured 8.9 (Afanas'ev and Stesmans, 2000)."], "against_photoemission": "This very pair wasn't compared. In the check's MgO on Si, the insulator's conduction edge over the channel's valence edge is 0.80 eV below one group's measured value, and the barrier for holes is 0.31 eV above what follows from that group's gap of the insulator. This design may miss by another amount.", "percent_of_stacks_with_a_gap": 100.0, "channel_gap_ev": 1.117, "values": {"electron_barrier_ev": 1.345, "hole_barrier_ev": 3.266, "insulator_gap_ev": 5.728, "density_g_cm3": 3.809, "optical_permittivity": 3.05}, "standard_errors_of_sampling": {"electron_barrier_ev": 0.06, "hole_barrier_ev": 0.064, "insulator_gap_ev": 0.065, "density_g_cm3": 0.024, "optical_permittivity": 0.013}, "standard_deviation_between_stacks_ev": 0.156, "with_the_glass_edges_from": {"r2scan": {"electron_barrier_ev": 0.739, "hole_barrier_ev": 1.677}, "hse06": {"electron_barrier_ev": 0.879, "hole_barrier_ev": 2.483}, "dielectric_dependent_pbe0_at_rest": {"electron_barrier_ev": 1.428, "hole_barrier_ev": 3.396}}, "partly_crystallised_but_counted_with_the_rest": {"stacks": "0 of 10", "cells_of_the_glass": "0 of 6"}, "definitions": "The barrier for holes is the channel's valence edge less the insulator's, and that for electrons is the insulator's conduction edge less the channel's. By our own rule, the glass's valence edge passes over one filled level for every 20 anions, which in oxides usually puts it 0.2 to 0.7 eV under the highest, and with nitrogen can put it further. Its conduction edge passes over up to as many empty levels that are spread over fewer than ten atoms.", "run_times": ["r²SCAN and HSE06 on the channel's crystal in our DFT code (8 atoms): 26 s on 16 vCPUs (Intel Xeon).", "melt, quench and vibrations of the glass with PET-MAD, 6 runs (127 atoms): 2,416 to 4,914 s each on 4 vCPUs (AMD EPYC).", "r²SCAN relaxation of the glass in our DFT code, 6 runs (127 atoms): 171 to 500 s each on 16 vCPUs (AMD EPYC, Intel Xeon).", "levels of the glass in our DFT code, once with HSE06 and twice with dielectric-dependent PBE0, 6 runs (127 atoms): 329 to 1,251 s each on 16 vCPUs (AMD EPYC, Intel Xeon).", "melt and quench of the insulator on the channel with PET-MAD, 10 runs (235 atoms): 672 to 1,534 s each on 16 vCPUs (AMD EPYC, Intel Xeon).", "r²SCAN relaxation of the stack in our DFT code, 10 runs (235 atoms): 161 to 289 s each on 16 vCPUs (AMD EPYC, Intel Xeon)."]}